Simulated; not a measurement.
{"formula": "Er2SiO5", "space_group": "C2/c", "property": "infrared spectrum", "method": {"name": "r²SCAN, from the harmonic vibrations at Γ and the Born charges", "program": "our DFT code", "known_error": "In our tests of r²SCAN on 200 measured infrared and Raman lines of 41 crystals, half of the frequencies were within 1.6% and nine in ten within 7%, soft ones worst, but no intensity was compared with a measurement; none of those tests used our PAW files with 4f in the core."}, "notes": ["By symmetry, the optical modes are 24Ag + 24Bg, seen in Raman spectra alone; and 23Au + 22Bu, seen in infrared spectra alone.", "Only a few kinds of bond are examined in naming a mode's motion, so it may also stretch others.", "The lines are at their harmonic, transverse frequencies. Stability away from Γ wasn't calculated. Intensities are areas, averaged over directions and for a mole of the formula as it's written. A relative one has the largest as 100, and is null where symmetry forbids the line. Brackets give the direction of the field that is absorbed. Only the main shares of the kinetic energy are given.", "The remaining notes are on the crystal's structure and ground state.", "Er is calculated as trivalent, with its 4f electrons held in the core, so their moment and levels are left out. Its PAW file is pslibrary's, regenerated with an added f projector that was set by agreement with VASP.", "The gap in r²SCAN is usually too narrow, but the 4f levels that are left out, above all Pr's and Tb's, can really lie inside a wide gap, and make the real one narrower still."], "values": {"infrared_active_lines": 45, "strongest_line_cm-1": 977, "its_intensity_km_per_mol": 870, "total_intensity_km_per_mol": 6029, "highest_polar_longitudinal_frequency_cm-1": 1058, "lines": [{"frequency_cm-1": 50, "symmetry": "Bu (⊥ b)", "relative_intensity": 0, "raman_active": false, "kinetic_energy": "Er 76%, O 21%"}, {"frequency_cm-1": 72, "symmetry": "Bg", "relative_intensity": null, "raman_active": true, "kinetic_energy": "Er 85%"}, {"frequency_cm-1": 77, "symmetry": "Ag", "relative_intensity": null, "raman_active": true, "kinetic_energy": "Er 77%, O 20%"}, {"frequency_cm-1": 85, "symmetry": "Bu (⊥ b)", "relative_intensity": 0, "raman_active": false, "kinetic_energy": "Er 90%"}, {"frequency_cm-1": 89, "symmetry": "Au (∥ b)", "relative_intensity": 0, "raman_active": false, "kinetic_energy": "Er 91%"}, {"frequency_cm-1": 89, "symmetry": "Bg", "relative_intensity": null, "raman_active": true, "kinetic_energy": "Er 87%"}, {"frequency_cm-1": 92, "symmetry": "Au (∥ b)", "relative_intensity": 0, "raman_active": false, "kinetic_energy": "Er 87%"}, {"frequency_cm-1": 98, "symmetry": "Ag", "relative_intensity": null, "raman_active": true, "kinetic_energy": "Er 91%"}, {"frequency_cm-1": 117, "symmetry": "Au (∥ b)", "relative_intensity": 0, "raman_active": false, "kinetic_energy": "Er 93%"}, {"frequency_cm-1": 120, "symmetry": "Bu (⊥ b)", "relative_intensity": 0, "raman_active": false, "kinetic_energy": "Er 83%"}, {"frequency_cm-1": 122, "symmetry": "Ag", "relative_intensity": null, "raman_active": true, "kinetic_energy": "Er 51%, O 36%"}, {"frequency_cm-1": 123, "symmetry": "Bg", "relative_intensity": null, "raman_active": true, "kinetic_energy": "Er 94%"}, {"frequency_cm-1": 127, "symmetry": "Bg", "relative_intensity": null, "raman_active": true, "kinetic_energy": "Er 89%"}, {"frequency_cm-1": 141, "symmetry": "Ag", "relative_intensity": null, "raman_active": true, "kinetic_energy": "Er 92%"}, {"frequency_cm-1": 145, "symmetry": "Ag", "relative_intensity": null, "raman_active": true, "kinetic_energy": "Er 89%"}, {"frequency_cm-1": 150, "symmetry": "Bg", "relative_intensity": null, "raman_active": true, "kinetic_energy": "Er 50%, O 39%"}, {"frequency_cm-1": 155, "symmetry": "Bg", "relative_intensity": null, "raman_active": true, "kinetic_energy": "Er 52%, O 42%"}, {"frequency_cm-1": 156, "symmetry": "Bu (⊥ b)", "relative_intensity": 6, "raman_active": false, "kinetic_energy": "O 71%, Er 21%"}, {"frequency_cm-1": 157, "symmetry": "Ag", "relative_intensity": null, "raman_active": true, "kinetic_energy": "Er 64%, O 31%"}, {"frequency_cm-1": 161, "symmetry": "Au (∥ b)", "relative_intensity": 7, "raman_active": false, "kinetic_energy": "Er 76%, O 20%"}, {"frequency_cm-1": 176, "symmetry": "Au (∥ b)", "relative_intensity": 0, "raman_active": false, "kinetic_energy": "Er 83%"}, {"frequency_cm-1": 176, "symmetry": "Bu (⊥ b)", "relative_intensity": 3, "raman_active": false, "kinetic_energy": "Er 90%"}, {"frequency_cm-1": 178, "symmetry": "Bg", "relative_intensity": null, "raman_active": true, "kinetic_energy": "Er 67%, O 33%"}, {"frequency_cm-1": 192, "symmetry": "Au (∥ b)", "relative_intensity": 9, "raman_active": false, "kinetic_energy": "O 66%, Er 19%", "motion": "shifts SiO₄ groups"}, {"frequency_cm-1": 197, "symmetry": "Ag", "relative_intensity": null, "raman_active": true, "kinetic_energy": "Er 84%"}, {"frequency_cm-1": 205, "symmetry": "Bg", "relative_intensity": null, "raman_active": true, "kinetic_energy": "O 83%"}, {"frequency_cm-1": 210, "symmetry": "Au (∥ b)", "relative_intensity": 4, "raman_active": false, "kinetic_energy": "O 86%", "motion": "turns SiO₄ groups"}, {"frequency_cm-1": 212, "symmetry": "Bu (⊥ b)", "relative_intensity": 42, "raman_active": false, "kinetic_energy": "O 75%, Er 16%", "motion": "stretches Er–O"}, {"frequency_cm-1": 218, "symmetry": "Ag", "relative_intensity": null, "raman_active": true, "kinetic_energy": "O 84%", "motion": "turns SiO₄ groups"}, {"frequency_cm-1": 219, "symmetry": "Bg", "relative_intensity": null, "raman_active": true, "kinetic_energy": "O 65%, Er 35%", "motion": "turns SiO₄ groups"}, {"frequency_cm-1": 219, "symmetry": "Bu (⊥ b)", "relative_intensity": 14, "raman_active": false, "kinetic_energy": "O 74%"}, {"frequency_cm-1": 229, "symmetry": "Au (∥ b)", "relative_intensity": 23, "raman_active": false, "kinetic_energy": "O 60%, Er 22%, Si 19%"}, {"frequency_cm-1": 233, "symmetry": "Ag", "relative_intensity": null, "raman_active": true, "kinetic_energy": "O 79%", "motion": "stretches Er–O"}, {"frequency_cm-1": 247, "symmetry": "Bu (⊥ b)", "relative_intensity": 12, "raman_active": false, "kinetic_energy": "O 73%, Er 21%"}, {"frequency_cm-1": 249, "symmetry": "Au (∥ b)", "relative_intensity": 6, "raman_active": false, "kinetic_energy": "O 71%, Si 16%", "motion": "shifts SiO₄ groups"}, {"frequency_cm-1": 262, "symmetry": "Ag", "relative_intensity": null, "raman_active": true, "kinetic_energy": "O 73%"}, {"frequency_cm-1": 267, "symmetry": "Bg", "relative_intensity": null, "raman_active": true, "kinetic_energy": "O 63%, Si 30%", "motion": "shifts SiO₄ groups"}, {"frequency_cm-1": 282, "symmetry": "Bu (⊥ b)", "relative_intensity": 8, "raman_active": false, "kinetic_energy": "O 72%, Er 15%", "motion": "stretches Er–O"}, {"frequency_cm-1": 300, "symmetry": "Au (∥ b)", "relative_intensity": 10, "raman_active": false, "kinetic_energy": "O 76%", "motion": "stretches Er–O"}, {"frequency_cm-1": 302, "symmetry": "Bu (⊥ b)", "relative_intensity": 20, "raman_active": false, "kinetic_energy": "O 75%", "motion": "stretches Er–O"}, {"frequency_cm-1": 308, "symmetry": "Bg", "relative_intensity": null, "raman_active": true, "kinetic_energy": "O 76%, Si 18%", "motion": "stretches Er–O"}, {"frequency_cm-1": 311, "symmetry": "Bu (⊥ b)", "relative_intensity": 32, "raman_active": false, "kinetic_energy": "O 96%", "motion": "stretches Er–O"}, {"frequency_cm-1": 315, "symmetry": "Ag", "relative_intensity": null, "raman_active": true, "kinetic_energy": "O 71%, Si 22%", "motion": "shifts SiO₄ groups"}, {"frequency_cm-1": 319, "symmetry": "Bg", "relative_intensity": null, "raman_active": true, "kinetic_energy": "O 75%, Si 18%", "motion": "stretches Er–O"}, {"frequency_cm-1": 336, "symmetry": "Ag", "relative_intensity": null, "raman_active": true, "kinetic_energy": "O 85%", "motion": "turns SiO₄ groups"}, {"frequency_cm-1": 344, "symmetry": "Au (∥ b)", "relative_intensity": 10, "raman_active": false, "kinetic_energy": "O 86%", "motion": "turns SiO₄ groups"}, {"frequency_cm-1": 351, "symmetry": "Au (∥ b)", "relative_intensity": 20, "raman_active": false, "kinetic_energy": "O 98%", "motion": "stretches Er–O"}, {"frequency_cm-1": 358, "symmetry": "Bg", "relative_intensity": null, "raman_active": true, "kinetic_energy": "O 97%", "motion": "stretches Er–O"}, {"frequency_cm-1": 374, "symmetry": "Ag", "relative_intensity": null, "raman_active": true, "kinetic_energy": "O 97%", "motion": "stretches Er–O"}, {"frequency_cm-1": 379, "symmetry": "Bg", "relative_intensity": null, "raman_active": true, "kinetic_energy": "O 92%", "motion": "stretches Er–O"}, {"frequency_cm-1": 382, "symmetry": "Bu (⊥ b)", "relative_intensity": 20, "raman_active": false, "kinetic_energy": "O 95%", "motion": "stretches Er–O"}, {"frequency_cm-1": 384, "symmetry": "Au (∥ b)", "relative_intensity": 0, "raman_active": false, "kinetic_energy": "O 92%", "motion": "stretches Er–O"}, {"frequency_cm-1": 405, "symmetry": "Ag", "relative_intensity": null, "raman_active": true, "kinetic_energy": "O 95%", "motion": "stretches Er–O"}, {"frequency_cm-1": 407, "symmetry": "Ag", "relative_intensity": null, "raman_active": true, "kinetic_energy": "O 97%", "motion": "bends SiO₄ groups"}, {"frequency_cm-1": 411, "symmetry": "Bg", "relative_intensity": null, "raman_active": true, "kinetic_energy": "O 95%", "motion": "bends SiO₄ groups"}, {"frequency_cm-1": 417, "symmetry": "Bu (⊥ b)", "relative_intensity": 5, "raman_active": false, "kinetic_energy": "O 88%", "motion": "bends SiO₄ groups"}, {"frequency_cm-1": 429, "symmetry": "Ag", "relative_intensity": null, "raman_active": true, "kinetic_energy": "O 88%", "motion": "stretches Er–O"}, {"frequency_cm-1": 431, "symmetry": "Au (∥ b)", "relative_intensity": 1, "raman_active": false, "kinetic_energy": "O 95%", "motion": "stretches Er–O"}, {"frequency_cm-1": 435, "symmetry": "Bg", "relative_intensity": null, "raman_active": true, "kinetic_energy": "O 94%", "motion": "stretches Er–O"}, {"frequency_cm-1": 440, "symmetry": "Au (∥ b)", "relative_intensity": 12, "raman_active": false, "kinetic_energy": "O 82%, Si 17%", "motion": "bends SiO₄ groups"}, {"frequency_cm-1": 466, "symmetry": "Bu (⊥ b)", "relative_intensity": 14, "raman_active": false, "kinetic_energy": "O 88%", "motion": "bends SiO₄ groups"}, {"frequency_cm-1": 515, "symmetry": "Bu (⊥ b)", "relative_intensity": 5, "raman_active": false, "kinetic_energy": "O 81%, Si 18%", "motion": "bends SiO₄ groups"}, {"frequency_cm-1": 517, "symmetry": "Bg", "relative_intensity": null, "raman_active": true, "kinetic_energy": "O 75%, Si 24%", "motion": "bends SiO₄ groups"}, {"frequency_cm-1": 519, "symmetry": "Au (∥ b)", "relative_intensity": 2, "raman_active": false, "kinetic_energy": "O 81%, Si 18%", "motion": "bends SiO₄ groups"}, {"frequency_cm-1": 519, "symmetry": "Bu (⊥ b)", "relative_intensity": 44, "raman_active": false, "kinetic_energy": "O 77%, Si 22%", "motion": "bends SiO₄ groups"}, {"frequency_cm-1": 525, "symmetry": "Ag", "relative_intensity": null, "raman_active": true, "kinetic_energy": "O 73%, Si 26%", "motion": "bends SiO₄ groups"}, {"frequency_cm-1": 537, "symmetry": "Ag", "relative_intensity": null, "raman_active": true, "kinetic_energy": "O 82%, Si 18%", "motion": "bends SiO₄ groups"}, {"frequency_cm-1": 542, "symmetry": "Bu (⊥ b)", "relative_intensity": 16, "raman_active": false, "kinetic_energy": "O 85%", "motion": "bends SiO₄ groups"}, {"frequency_cm-1": 542, "symmetry": "Au (∥ b)", "relative_intensity": 1, "raman_active": false, "kinetic_energy": "O 78%, Si 21%", "motion": "bends SiO₄ groups"}, {"frequency_cm-1": 552, "symmetry": "Bg", "relative_intensity": null, "raman_active": true, "kinetic_energy": "O 77%, Si 22%", "motion": "bends SiO₄ groups"}, {"frequency_cm-1": 560, "symmetry": "Ag", "relative_intensity": null, "raman_active": true, "kinetic_energy": "O 76%, Si 23%", "motion": "bends SiO₄ groups"}, {"frequency_cm-1": 565, "symmetry": "Au (∥ b)", "relative_intensity": 10, "raman_active": false, "kinetic_energy": "O 85%", "motion": "bends SiO₄ groups"}, {"frequency_cm-1": 570, "symmetry": "Bg", "relative_intensity": null, "raman_active": true, "kinetic_energy": "O 84%, Si 16%", "motion": "bends SiO₄ groups"}, {"frequency_cm-1": 574, "symmetry": "Bu (⊥ b)", "relative_intensity": 34, "raman_active": false, "kinetic_energy": "O 83%, Si 16%", "motion": "bends SiO₄ groups"}, {"frequency_cm-1": 582, "symmetry": "Bg", "relative_intensity": null, "raman_active": true, "kinetic_energy": "O 92%", "motion": "stretches Er–O"}, {"frequency_cm-1": 603, "symmetry": "Au (∥ b)", "relative_intensity": 14, "raman_active": false, "kinetic_energy": "O 90%", "motion": "stretches Er–O"}, {"frequency_cm-1": 613, "symmetry": "Ag", "relative_intensity": null, "raman_active": true, "kinetic_energy": "O 95%", "motion": "stretches Er–O"}, {"frequency_cm-1": 877, "symmetry": "Bu (⊥ b)", "relative_intensity": 1, "raman_active": false, "kinetic_energy": "O 98%", "motion": "stretches Si–O symmetrically"}, {"frequency_cm-1": 878, "symmetry": "Bu (⊥ b)", "relative_intensity": 40, "raman_active": false, "kinetic_energy": "O 62%, Si 38%", "motion": "stretches Si–O antisymmetrically"}, {"frequency_cm-1": 878, "symmetry": "Bg", "relative_intensity": null, "raman_active": true, "kinetic_energy": "O 83%, Si 16%", "motion": "stretches Si–O"}, {"frequency_cm-1": 886, "symmetry": "Au (∥ b)", "relative_intensity": 0, "raman_active": false, "kinetic_energy": "O 99%", "motion": "stretches Si–O symmetrically"}, {"frequency_cm-1": 888, "symmetry": "Ag", "relative_intensity": null, "raman_active": true, "kinetic_energy": "O 87%", "motion": "stretches Si–O"}, {"frequency_cm-1": 894, "symmetry": "Au (∥ b)", "relative_intensity": 48, "raman_active": false, "kinetic_energy": "O 63%, Si 36%", "motion": "stretches Si–O antisymmetrically"}, {"frequency_cm-1": 908, "symmetry": "Bg", "relative_intensity": null, "raman_active": true, "kinetic_energy": "O 78%, Si 22%", "motion": "stretches Si–O"}, {"frequency_cm-1": 910, "symmetry": "Ag", "relative_intensity": null, "raman_active": true, "kinetic_energy": "O 75%, Si 25%", "motion": "stretches Si–O"}, {"frequency_cm-1": 911, "symmetry": "Bu (⊥ b)", "relative_intensity": 53, "raman_active": false, "kinetic_energy": "O 57%, Si 43%", "motion": "stretches Si–O antisymmetrically"}, {"frequency_cm-1": 922, "symmetry": "Au (∥ b)", "relative_intensity": 43, "raman_active": false, "kinetic_energy": "O 57%, Si 43%", "motion": "stretches Si–O antisymmetrically"}, {"frequency_cm-1": 950, "symmetry": "Ag", "relative_intensity": null, "raman_active": true, "kinetic_energy": "O 61%, Si 39%", "motion": "stretches Si–O antisymmetrically"}, {"frequency_cm-1": 966, "symmetry": "Ag", "relative_intensity": null, "raman_active": true, "kinetic_energy": "O 58%, Si 41%", "motion": "stretches Si–O antisymmetrically"}, {"frequency_cm-1": 967, "symmetry": "Au (∥ b)", "relative_intensity": 2, "raman_active": false, "kinetic_energy": "O 58%, Si 42%", "motion": "stretches Si–O antisymmetrically"}, {"frequency_cm-1": 976, "symmetry": "Bg", "relative_intensity": null, "raman_active": true, "kinetic_energy": "O 60%, Si 40%", "motion": "stretches Si–O antisymmetrically"}, {"frequency_cm-1": 977, "symmetry": "Bu (⊥ b)", "relative_intensity": 100, "raman_active": false, "kinetic_energy": "O 60%, Si 40%", "motion": "stretches Si–O antisymmetrically"}, {"frequency_cm-1": 1003, "symmetry": "Bg", "relative_intensity": null, "raman_active": true, "kinetic_energy": "O 60%, Si 40%", "motion": "stretches Si–O antisymmetrically"}]}, "structure": {"cell": {"a": 14.332, "b": 6.659, "c": 10.281, "beta": 122.24}, "sites": [["Er", "8f", 0.0365, 0.244, 0.465], ["Er", "8f", 0.1405, 0.1255, 0.835], ["Si", "8f", 0.1819, 0.4083, 0.3079], ["O", "8f", 0.0182, 0.0968, 0.8983], ["O", "8f", 0.0888, 0.4982, 0.1404], ["O", "8f", 0.1188, 0.2102, 0.3206], ["O", "8f", 0.2012, 0.4318, 0.9396], ["O", "8f", 0.2025, 0.1478, 0.675]], "relaxed_in": "r²SCAN", "starting_structure": "a calculated one from the Materials Project"}, "ground_state": {"method": "r²SCAN", "program": "our DFT code", "energy_above_hull_meV_per_atom": 0, "magnetic_order_without_4f_moments": "none"}, "notes_on_the_results": {"notes": ["The Born charges, as means over directions and each element's atoms, are 3.71 for Er, 3.23 for Si and −2.13 for O. A line's dipole needn't follow from the mean Born charges, since their principal values run from −3.04 to −1.21 for O."]}, "run_times": {"this_property": ["Our DFT code, r²SCAN DFPT Γ-point phonons, permittivity and Born charges with their ground state (32 atoms, 30 k-points): 18 min on 16 vCPUs (AMD EPYC)."]}}